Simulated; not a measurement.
{"formula": "CaIn4SnSe8", "space_group": "R3m", "property": "Mössbauer parameters", "of": {"nucleus": "119Sn"}, "method": {"name": "r²SCAN+rVV10", "program": "dft", "known_error": "In our tests its isomer shifts missed 27 measured ones by 0.12 mm/s on average, and its splittings were typically a quarter off, and too large for tin(II)."}, "notes": ["The parameters are for atoms at rest. Velocities are for the γ ray of 23.87 keV. The splitting has the sign of eQVzz, for the excited level's tabulated quadrupole moment Q of −132 mb (Stone, IAEA, INDC(NDS)-0833, 2021).", "The isomer shift is against CaSnO₃ or SnO₂, from the density at the nucleus by a straight line that is fitted to the measured shifts of 27 sites. How well it ranks similar crystals hasn't been tested.", "Spin–orbit coupling is left out, which can move the gradients at and beside In and Sn. In our tests it moved some heavy elements' by next to nothing, and Bi's in Bi₂Se₃ by over half."], "structure": {"cell": {"a": 8.215, "c": 20.301}, "sites": [["Ca", "3a", 0, 0, 0], ["In", "3a", 0, 0, 0.2445], ["In", "9b", 0.1693, 0.8307, 0.4588], ["Sn", "3a", 0, 0, 0.6322], ["Se", "3a", 0, 0, 0.3828], ["Se", "3a", 0, 0, 0.8639], ["Se", "9b", 0.1554, 0.8446, 0.7192], ["Se", "9b", 0.1758, 0.8242, 0.2031]], "relaxed_in": "r²SCAN+rVV10", "starting_structure": "a calculated one from the Alexandria database"}, "values": {"sites": {"Sn": {"isomer_shift_mm_per_s": 3.64, "quadrupole_splitting_mm_per_s": 0.26, "Vzz_1e21_V_per_m2": -3.19, "asymmetry": 0, "Vzz_axis": "along c"}}}, "ground_state": {"method": "r²SCAN+rVV10", "program": "dft", "energy_above_hull_meV_per_atom": 104, "magnetic_order": "none"}, "notes_on_the_results": {"notes": ["By Löwdin's projections, Sn's valence shell holds 1.82 s and 1.76 p electrons, of which the p orbital along the axis of Vzz holds 0.60 electrons, and the two across it 0.58 each on average. These counts move charge from anions to cations, so they compare only between sites with like neighbours, and to about 0.03 electron. In our tests an imbalance of under 0.2 electron followed the gradient poorly. In a few test crystals an s electron was worth about +3.6 mm/s of shift, and a p electron −0.4."]}, "run_times": {"this_property": ["r²SCAN+rVV10 single point with electric field gradients, 2 runs (14 atoms): 21 s (6×6×6 k-mesh) and 36 s (8×8×8 k-mesh) on 16 vCPUs (AMD EPYC).", "r²SCAN+rVV10 single point (14 atoms, 6×6×6 k-mesh): 28 s on 16 vCPUs (AMD EPYC).", "Together these used 23 vCPU-minutes."]}}